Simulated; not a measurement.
{"formula": "Ca6Mg2N", "space_group": "Fm-3m", "property": "magnetic ground state among collinear orders", "method": {"name": "r²SCAN", "program": "dft", "known_error": "On metals with no moment on V to Ni or in an f shell in our tests, it told rightly whether a magnet has a net moment or is an antiferromagnet in 4 of 7, gave moments to 7 of 18 that have no magnetic order, and made weak magnets' moments several times too large. Its competing phases and elements may have used any of our builds. Put on one zero, their energies agreed within 0.13 meV per atom in nine of ten, but about one magnetic run in fifty ended in another state."}, "notes": ["The polarisation is averaged over about 0.1 eV."], "caution": "Some of these results are doubtful; see the notes after them.", "structure": {"cell": {"a": 10.315}, "sites": [["Ca", "24e", 0.2353, 0, 0], ["Mg", "8c", 0.25, 0.25, 0.25], ["N", "4a", 0, 0, 0]], "relaxed_in": "r²SCAN", "starting_structure": "a calculated one from the Alexandria database"}, "values": {"magnetic_order": "ferromagnetic", "kind_of_order_is_decided_in_this_method": false, "net_moment_μB_per_formula_unit": 0.95, "magnetisation_T": 0.04, "spin_polarisation_at_fermi_level_percent": 17, "list_of_orders": [{"order": "parallel spins", "energy_meV_per_magnetic_atom": 0}, {"order": "no moments", "energy_meV_per_magnetic_atom": 6.5}]}, "ground_state": {"method": "r²SCAN", "program": "dft", "energy_above_hull_meV_per_atom": 0}, "notes_on_the_results": {"notes": ["By their coarse meshes of k-points, the list's energies can be several meV off.", "The magnetic order is undecided, since a rougher run with opposed spins, which are slight within the atomic spheres, ended near or below parallel spins and wasn't followed up. The values are for the lowest of the other states. The moment lies between the atoms. DFT often gives a metal weak moments that the real one lacks, so this one's may not be real.", "No state is clearly lower than this one, of those found from seven collinear starts. The list's distances and energies, per Ca or Mg atom, are from rougher runs with fewer k-points, on the structure relaxed from parallel spins. With the two compared states relaxed and with the full k-points, the best other state lies 5.5 meV per Ca or Mg atom higher. Most of the moment lies outside the spheres of the atoms that count as magnetic, so these energies aren't couplings between those atoms' spins. One rougher run, whose opposed spins are slight within the atomic spheres, ended 0.3 meV per Ca or Mg atom below parallel spins, and isn't counted among the other states. So parallel spins may lead by less or not at all."]}}